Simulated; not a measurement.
{"formula": "ZnNi2O4", "space_group": "I4_1/amd", "property": "orbital make-up of the electronic states", "method": {"name": "r²SCAN+U (U = 2.4 eV on Ni), with Löwdin's projections of the states", "program": "our DFT code", "known_error": "In our tests on eleven compounds of Cr to Ni, VASP's U, which acts on other orbitals than our DFT code's, gave the d states 1 to 9 points more of the valence edge, in one made the lowest empty state another band's, and moved the d states' centre up by up to 0.4 eV and the anion's p down by up to 0.6 in the five where those were compared, while another choice of orbitals often changes a share by 10 to 60% of itself."}, "notes": ["Our DFT code projects the states on free atoms' orbitals, made orthogonal by Löwdin's method, and our own script averages over energy, so counts and shares are approximate.", "A shell's centre is the mean energy of the middle 80% of its filled states, over all its element's atoms, and its marks are the means around their 10% and 90% points. Its count includes its share of the bonds, so a formally empty shell has one too.", "What a shell has below the lowest energy that is counted, as in the 2s bands of N, O and F, is left out, so its count can be short.", "In our tests against measurement (in arXiv:1505.05245 and arXiv:2007.11150), r²SCAN put the d states of Zn and Cd 1.6 to 3.2 eV too high.", "Energies are from the valence-band top, and states are counted down to −12 eV, or −17 for Zn 3d. A shell may have gaps between its marks, so its centre is a mean and needn't be a level. Weight in a distant band can pull a mark far out, and the centre too.", "The U lowers the filled states of the shell that it acts on and raises the empty ones, so these figures depend on its size.", "The shares of the highest filled and the lowest empty state are means over any states that are degenerate with them. Those within 0.3 eV can differ, since a flatter band nearby can outweigh that state.", "The rest of the states lies in shells that aren't named, such as most elements' outer s, or in no orbital, as between the atoms. Most metals' empty p shells aren't projected on, so their neighbours' counts and shares take in part of that weight.", "The remaining notes are on the crystal's structure and ground state.", "In our tests on oxides, the gap in r²SCAN with a U missed measured ones by 0.5 eV on average, and was about as often too wide as too narrow.", "r²SCAN+U can choose the wrong magnetic order, or give one to a crystal that really has none.", "With a U, an order of the d orbitals can distort a crystal far more than it really does."], "caution": "The crystal's structure or ground state is in some doubt; see the notes after the results.", "structure": {"origin_choice": 2, "cell": {"a": 5.602, "c": 8.801}, "sites": [["Zn", "4a", 0, 0.75, 0.125], ["Ni", "8d", 0, 0, 0.5], ["O", "16h", 0, 0.0241, 0.2618]], "relaxed_in": "r²SCAN+U (U = 2.4 eV on Ni)", "starting_structure": "a calculated one from the Materials Project"}, "values": {"filled_shells": {"Zn 3d": {"electrons_per_atom": 9.9, "centre_eV": -5.43, "lower_mark_eV": -6.7, "upper_mark_eV": -3.3}, "Ni 3d": {"electrons_per_atom": 8.0, "centre_eV": -3.9, "lower_mark_eV": -6.4, "upper_mark_eV": -1.9}, "O 2p": {"electrons_per_atom": 5.1, "centre_eV": -4.05, "lower_mark_eV": -6.9, "upper_mark_eV": -1.4}}, "shares_within_0.3_eV_of_the_valence_band_top_percent": {"O 2p": 68, "Ni 3d": 27, "Zn 3d": 3, "the rest": 2}, "shares_within_0.3_eV_of_the_conduction_band_bottom_percent": {"O 2p": 50, "Ni 3d": 43, "Zn 3d": 1, "the rest": 6}, "shares_of_the_highest_filled_state_percent": {"O 2p": 70, "Ni 3d": 27, "Zn 3d": 2, "the rest": 1}, "shares_of_the_lowest_empty_state_percent": {"O 2p": 46, "Ni 3d": 44, "Zn 3d": 1, "the rest": 9}, "other_spins_edge_below_the_valence_band_top_eV": 1.04, "other_spins_edge_above_the_conduction_band_bottom_eV": 1.47, "top_and_bottom_have_opposite_spins": false}, "ground_state": {"method": "r²SCAN+U", "program": "our DFT code", "energy_above_hull_meV_per_atom": 0, "magnetic_order": "ferromagnetic", "kind_of_order_is_decided_in_this_method": false}, "notes_on_the_results": {"notes": ["The remaining notes are on the crystal's structure and ground state.", "The crystal's relaxation began in space group Fd-3m with 14 atoms in the primitive cell, and didn't keep that symmetry.", "The magnetic order is undecided, since the lowest states are too close to rank with confidence.", "The electrons with a U may settle in several states, and this is the lowest that a search found in this cell."]}, "run_times": {"this_property": ["Our DFT code, r²SCAN+U single point with density of states (14 atoms, 8×8×8 k-mesh, 13×13×13 k-mesh for the density of states, spin-polarised): 40 s on 16 vCPUs (AMD EPYC)."]}}